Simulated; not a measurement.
{"formula": "Zr2Ga2Al", "space_group": "P4/mbm", "property": "optical response and colour of a metal", "method": {"name": "r²SCAN", "program": "dft", "known_error": "In our tests on 21 metals, its reflectance near 633 nm missed the measured one by 4 percentage points in the median, but by 19 to 28 in copper, TiN and AuAl₂, and in an earlier test by 38 in VN."}, "notes": ["The spectrum is that of independent particles, without local fields or spin–orbit coupling. The free electrons' damping isn't calculated, but taken as 0.1 eV. The transitions between bands are smeared by 0.1 eV, and their lifetimes, which would smooth peaks and dips, are left out.", "A reflectance is a flat surface's at normal incidence, and the colour is that of its mirror reflection in daylight. They and ε are means over polarisations. The film is free-standing and has that mean ε, and the sunlight is AM1.5G. The sphere is far smaller than the wavelength, and a value for a range is a mean over photon energy.", "The lowest plasmon is taken as the first energy at which ε₁ rises through zero with an ε₂ under 2, or under 5 if that zero is sharp. The strongest peak of energy loss can lie far higher. Over 8 eV ε₁ often grazes zero, so the plasmon can be many eV wide, and another zero could have counted. Its energy hasn't been tested against measurement."], "caution": "The crystal's structure or ground state is in some doubt; see the notes after the results.", "structure": {"cell": {"a": 6.72, "c": 4.049}, "sites": [["Zr", "4g", 0.177, 0.677, 0], ["Ga", "4h", 0.3721, 0.8721, 0.5], ["Al", "2b", 0, 0, 0.5]], "relaxed_in": "r²SCAN", "starting_structure": "a calculated one from the Alexandria database"}, "values": {"unscreened_plasma_energy_of_free_electrons_eV": 2.93, "least_unscreened_plasma_energy_over_polarisations_eV": 2.38, "polarisation_of_plasmon_and_onset": "along c", "lowest_plasmon_eV": 16.22, "interband_onset_eV": null, "reflectance_percent": {"450 nm": 49, "550 nm": 51, "633 nm": 52, "650 nm": 52}, "permittivity_at_633_nm": {"ε1": 6.5, "ε2": 22}, "interband_ε2": {"0.5 eV": 32, "0.75 eV": 27, "1 eV": 31, "1.25 eV": 27, "1.5 eV": 24, "2 eV": 21, "3 eV": 19, "5 eV": 11}, "colour_CIELAB": {"L*": 77, "a*": -1, "b*": 2, "C*": 2}, "sunlight_absorbed_by_an_opaque_piece_percent": 47, "daylight_through_a_10_nm_film_percent": 20, "width_of_hyperbolic_range_eV": 0.0, "absorption_of_a_small_sphere_in_water_um2_per_um3": {"400 to 700 nm": 11, "700 to 1350 nm": 4.3}, "mean_interband_ε2_from_800_to_2500_nm": 28}, "ground_state": {"method": "r²SCAN", "program": "dft", "energy_above_hull_meV_per_atom": 39, "magnetic_order": "none"}, "notes_on_the_results": {"notes": ["The free electrons' plasma energy is 2.93 eV (2.4 across c and 3.8 along c). The plasmon is given for light polarised along c, where the crystal conducts best. That polarisation's ε₁ first rises through zero at 0.78 eV, but with an ε₂ of 22 that is too damped to count as a plasmon. The lowest zero that is sharp, or has little loss, is the plasmon at 16.22 eV.", "For light polarised along c, the ε₂ of the transitions between bands is already over 1 at 0.3 eV, the lowest energy that is looked at, so no onset is given. A clear window, in which it stays under 1 just above the plasmon, is looked for only where the plasmon lies under 5 eV.", "The absorption of a small sphere of it in water has no strong, clear peak between 0.5 and 5 eV, but rises to 45 μm² per μm³ by 5 eV. The sphere's plasmon needs ε₁ near −3.5 and a small ε₂.", "From 2.98 eV to 4.07 eV, ε₁ is negative for one polarisation and positive for another, and that is the widest of several such stretches. But to count as hyperbolic it has to be larger in size than ε₂ in both, and no such range is 0.05 eV wide. Within that stretch it comes nearest at 3.60 eV, where ε is −2.2 + 14i across c and 2.6 + 16i along c.", "The remaining notes are on the crystal's structure and ground state.", "The crystal lies 39 meV per atom above another structure of this formula, one built by analogy with a form of Hf₂Ga₂Al, in space group Fdd2."]}, "run_times": {"this_property": ["r²SCAN single point with independent-particle optics (10 atoms, 350 k-points, 175-point k-mesh for the optics, 129 bands, k·p interpolation between the k-points): 47 s on 4 vCPUs (Intel Xeon)."]}}